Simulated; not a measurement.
{"formula": "Rb", "space_group": "Im-3m", "property": "relaxed structure and ground state", "method": {"name": "r²SCAN0", "program": "dft", "in_general": "The crystal is relaxed with density functional theory in a plane-wave PAW code, using r²SCAN0, a hybrid of r²SCAN with a quarter of exact exchange, with spin. DFT starts from a learned potential's guess (PET-MAD or PET-OMat) where that lies near the starting structure, and from the starting structure too where the guess goes far. A few collinear magnetic orders are tried wherever a moment survives, and the relaxation keeps the starting symmetry unless such an order lowers it. All this is at 0 K, for perfectly ordered crystals, without zero-point energy, spin–orbit coupling, a Hubbard U or long-range dispersion forces. Here r²SCAN relaxes each crystal first and searches its magnetic orders. r²SCAN0 then relaxes it again on a coarser k-mesh, and its energy is corrected to the usual mesh by the change that r²SCAN shows between the two. In HSE06, where we tested it, that leaves an error of about 2 meV per atom in an insulator, and up to 20 in a metal. Where both functionals give a crystal no moments and a gap of over 0.15 eV, and r²SCAN shows that the coarser mesh displaces its structure, that is corrected in the same way."}, "notes": ["r²SCAN0 began from r²SCAN's result, and ran on a coarser k-mesh. Its energy is corrected to the usual mesh by the change that r²SCAN shows between the two, which in a metal leaves it uncertain by 5 to 20 meV per atom."], "structure": {"cell": {"a": 5.768}, "sites": [["Rb", "2a", 0, 0, 0]], "relaxed_in": "r²SCAN0", "starting_structure": "a measured one from the Crystallography Open Database", "before_relaxation": {"space_group": "Im-3m", "cell": {"a": 5.609}, "sites": [["Rb", "2a", 0, 0, 0]]}}, "values": {"volume_Å3_per_atom": 95.97, "density_g_per_cm3": 1.48, "formation_energy_eV_per_atom": 0.0, "band_gap_eV": 0.0, "magnetic_order": "none"}, "measured": ["Measured at 77 K: a = 5.609 Å (Kelly and Pearson, Canadian Journal of Physics, 1955; COD 9012877). The relaxed volume is 8.8% larger."], "notes_on_the_results": {"notes": ["Relaxed Rb: space group Im-3m, 1 atom in the primitive cell, 95.97 Å³ per atom, 1.48 g/cm³", "Neighbours: Rb has 8 Rb at 5.00 Å [cube].", "Formation energy: 0.000 eV per atom, from bcc Rb (space group Im-3m).", "Magnetism: no moments.", "r²SCAN had relaxed the crystal to 94.90 Å³ per atom.", "Band gap (r²SCAN0): none, so it is a metal."]}, "run_times": {"this_calculation": ["r²SCAN single point, 3 runs (1 atom): from 2 s (8×8×8 k-mesh) to 3 s (13×13×13 k-mesh) on 4 vCPUs (Intel Xeon), summing to 8 s.", "r²SCAN relaxation, 3 runs (1 atom): from 6 s (2,048 k-points, 2 steps) to 19 s (10×10×10 k-mesh, spin-polarised, 4 steps) on 4 vCPUs (Intel Xeon), summing to 40 s.", "r²SCAN0 relaxation (1 atom, 8×8×8 k-mesh, 4 steps): 25 s on 16 vCPUs (AMD EPYC).", "Together these used 9.9 vCPU-minutes."]}}